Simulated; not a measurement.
{"formula": "Rh", "space_group": "P6_3/mmc", "property": "relaxed structure and formation energy", "method": {"name": "r²SCAN", "program": "dft", "known_error": "On elements in our tests, it missed measured volumes by 1.5% on average. Its competing phases and elements may have used one too. Put on one zero, their energies agreed within 0.13 meV per atom in nine of ten, but about one magnetic run in fifty ended in another state."}, "notes": ["A learned potential took the relaxation's first steps, and DFT finished it. No distortion of lower symmetry was looked for, except any that an order of spins or orbitals brings, so the crystal may be unstable against one.", "The hull is built from a list of measured and predicted phases of these elements, in the same method. Most of those were relaxed by a learned potential and then loosely by DFT, which in a few left the potential's cell as it was.", "In our tests the cohesive energies of 22 transition metals missed by 0.4 eV per atom on average, and a compound carries its elements' errors in proportion.", "The states at the Fermi level are averaged over about 0.1 eV.", "A label such as Rh1 counts that element's sites, in the structure's order.", "The formation energy is relative to fcc Rh.", "The relaxed crystal is itself among the listed phases, one from the Materials Project."], "structure": {"cell": {"a": 2.689, "c": 8.776}, "sites": [["Rh", "2a", 0, 0, 0], ["Rh", "2c", "1/3", "2/3", 0.25]], "relaxed_in": "r²SCAN", "before_relaxation": {"source": "a calculated one from the Alexandria database", "space_group": "P6_3/mmc", "cell": {"a": 2.715, "c": 8.892}, "sites": [["Rh", "2a", 0, 0, 0], ["Rh", "2c", "1/3", "2/3", 0.25]]}}, "values": {"formation_energy_eV_per_atom": 0.022, "energy_above_hull_meV_per_atom": 22, "cohesive_energy_eV_per_atom": 5.42, "band_gap_eV": 0.0, "states_at_fermi_level_per_eV_per_atom": 1.33, "unenhanced_sommerfeld_coefficient_mJ_per_K2_per_mol_of_atoms": 3.15, "density_g_per_cm3": 12.44, "volume_Å3_per_atom": 13.74, "magnetic_order": "none", "dimensions_of_bonding": 3, "is_polar": false, "nearest_neighbours_Å": {"Rh–Rh": 2.69}, "neighbours": {"Rh1": "12 Rh at 2.69 Å [cuboctahedron]", "Rh2": "12 Rh at 2.69 Å [anticuboctahedron]"}}, "measured": ["Measured on Rh (Fm-3m): Sommerfeld coefficient 4.9 mJ/(K²·mol of atoms) (from 1.2 to 2.0 K data).", "Measured on Rh (fcc, Fm-3m): Sommerfeld coefficient 4.9 mJ/(K²·mol of atoms).", "Measured on Rh (fcc, Fm-3m): Sommerfeld coefficient 4.7 mJ/(K²·mol of atoms).", "Measured on Rh (Fm-3m): band gap 0 eV (a metal, no gap).", "Measured on Rh (Fm-3m): cohesive energy 133 kcal/mol (300 K, heat of atomization).", "Measured on Rh (Fm-3m): cohesive energy 138 kcal/mol (heat of atomization).", "Measured on Rh (Fm-3m): cohesive energy 133 kcal/mol (298 K).", "Measured on Rh (ccp, Fm-3m): density 12.41 g/cm³ (293 K).", "Measured on Rh (Fm-3m): density 12.42 g/cm³ (initial density of shock-test samples).", "Measured on Rh (fcc, Fm-3m): density 12.4 g/cm³ (293 K).", "Measured on Rh (Fm-3m): volume 13.75 Å³/atom (diffraction)."], "notes_on_the_results": {"notes": ["Another structure of this formula, a measured one (COD 9008482) in space group Fm-3m, lies 22 meV per atom below the crystal. That structure has a formation energy of 0.000 eV per atom and 13.7 Å³ per atom, and is listed with 1 atom in its primitive cell. On its own mesh of k-points, that structure's gap is zero in r²SCAN.", "No lower state came from starting with parallel or opposed spins."]}, "run_times": {"relaxation_and_ground_state": ["The learned potential PET-MAD, first guess at the structure, which DFT may not use (4 atoms): 11 s on 4 vCPUs (Intel Xeon).", "r²SCAN single point, 7 runs: from 5 s (4 atoms, 784 k-points, light settings) to 15 s (8 atoms, 392 k-points, spin-polarised, light settings) on 4 vCPUs (AMD EPYC), summing to 63 s.", "r²SCAN relaxation (4 atoms, 980 k-points, 6 steps): 7 s on 4 vCPUs (AMD EPYC).", "r²SCAN relaxation (4 atoms, 5,000 k-points, 6 steps): 7 s on 16 vCPUs (AMD EPYC).", "r²SCAN single point with band energies (4 atoms, 1,125 k-points, bands at 305 k-points): 11 s on 4 vCPUs (AMD EPYC).", "Together these used 8.0 vCPU-minutes."]}}